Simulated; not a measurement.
{"formula": "Ti3Pd3Pt2", "space_group": "Pmmm", "property": "altermagnetism and spin splitting", "method": {"name": "r²SCAN", "program": "dft", "known_error": "Its classing of a given order agreed with a second analysis for all 137 antiferromagnets in our tests, so it is as sure as the calculated order and structure."}, "notes": ["The values leave out spin–orbit coupling.", "The remaining notes are on the crystal's structure and ground state.", "r²SCAN can give a metal moments that are too large, or that the real one lacks, and can choose the wrong order."], "caution": "The crystal's structure or ground state is in some doubt; see the notes after the results.", "structure": {"cell": {"a": 3.823, "b": 3.936, "c": 8.06}, "sites": [["Ti", "1a", 0, 0, 0], ["Ti", "2r", 0, 0.5, 0.2609], ["Pd", "1c", 0, 0, 0.5], ["Pd", "1f", 0.5, 0.5, 0], ["Pd", "1h", 0.5, 0.5, 0.5], ["Pt", "2s", 0.5, 0, 0.2466]], "relaxed_in": "r²SCAN", "starting_structure": "a calculated one from the Alexandria database"}, "values": {"is_altermagnet": false, "largest_spin_moment_within_a_sphere_μB": 0.71}, "ground_state": {"method": "r²SCAN", "program": "dft", "energy_above_hull_meV_per_atom": 62, "magnetic_order": "antiferromagnetic", "kind_of_order_is_decided_in_this_method": false}, "notes_on_the_results": {"notes": ["In the calculated order, spins are parallel out to 3.82 Å, and opposed in all of the Ti2–Ti2 pairs at 3.85 Å and in none of the Ti1–Ti1 pairs at 3.94 Å. An element's sites are numbered as they come in the structure. The real crystal's pattern can be another.", "It isn't an altermagnet, since a translation takes one spin's atoms to the other's, which makes the two spins' bands the same at every k-point. None of the orders that were searched is one.", "The remaining notes are on the crystal's structure and ground state.", "The magnetic order is undecided, since the lowest states are too close to rank with confidence."]}}